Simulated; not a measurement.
{"formula": "BaTa2V2O11", "space_group": "R-3m", "property": "band gap under pressure", "method": {"name": "r²SCAN, from cells of slightly less and more volume with the shape and atoms relaxed, at 0 K", "program": "dft", "known_error": "In our tests of r²SCAN on nine mostly stiff crystals without moments, the gap's dE/d ln V was on average 1.0 eV from the measured one and its dE/dP 7 meV per GPa, though a soft crystal's error per GPa can be many times that."}, "notes": ["The slopes leave out spin–orbit coupling, which can change them.", "The remaining notes are on the crystal's structure and ground state.", "In our tests on thirteen oxides of pentavalent V, the gap in r²SCAN was from 13% narrower than the measured one to 30% wider, and more often wider.", "With spin–orbit coupling a gap in r²SCAN is usually too narrow, so it needn't be nearer the real one than the gap without."], "values": {"gap_slope_with_pressure_meV_per_GPa": 13.1, "gap_slope_with_log_volume_eV": -1.2, "least_direct_gap_slope_with_log_volume_eV": -1.22, "hydrostatic_bulk_modulus_GPa": 91.6}, "structure": {"cell": {"a": 5.552, "c": 28.278}, "sites": [["Ba", "3a", 0, 0, 0], ["Ta", "6c", 0, 0, 0.1307], ["V", "6c", 0, 0, 0.3984], ["O", "6c", 0, 0, 0.3404], ["O", "9d", 0.5, 0, 0.5], ["O", "18h", 0.1614, 0.8386, 0.0832]], "relaxed_in": "r²SCAN", "starting_structure": "a calculated one, made by putting other elements into a structure from the Materials Project or the Crystallography Open Database and relaxing it with the learned potential PET-OMat"}, "ground_state": {"method": "r²SCAN", "program": "dft", "energy_above_hull_meV_per_atom": 0, "band_gap_eV": 3.07, "band_gap_with_spin_orbit_eV": 2.97, "magnetic_order": "none"}, "notes_on_the_results": {"notes": ["With 2% less and more volume (steps of 0.02 in ln V), and the shape and atoms relaxed, the pressure changes by +1.96 and −1.71 GPa, which is a bulk modulus of 91.6 GPa. Each 1% of volume changes a by 0.22% and c by 0.56%.", "The r²SCAN gap changes by +24 meV when squeezed and by −24 meV when stretched, so dE/d ln V is −1.20 eV and dE/dP is 13.1 meV per GPa.", "The least direct gap changes by +24 meV when squeezed and by −25 meV when stretched, so its dE/d ln V is −1.22 eV and its dE/dP is 13.3 meV per GPa."]}, "run_times": {"this_property": ["r²SCAN relaxation in a fixed cell, 5 runs (16 atoms, 196 k-points): from 8 s (2 steps) to 18 s (5 steps) on 16 vCPUs (AMD EPYC), summing to 64 s.", "r²SCAN single point with band energies, 3 runs (16 atoms, 32 k-points): from 13 s (bands at 26 k-points) to 14 s (bands at 30 k-points) on 4 vCPUs, summing to 40 s.", "Together these used 20 vCPU-minutes."]}}